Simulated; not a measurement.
{"formula": "Fe2AsP", "space_group": "Pmc2_1", "property": "magnetic ground state among collinear orders", "method": {"name": "r²SCAN", "program": "dft", "known_error": "On metals of V to Ni other than oxides and halides in our tests, it told rightly whether a magnet has a net moment or is an antiferromagnet in 82 of 96, made strong magnets' net moments 14% too large on average, and gave moments to 13 of 22 that have no magnetic order. Its competing phases and elements may have used any of our builds. Put on one zero, their energies agreed within 0.13 meV per atom in nine of ten, but about one magnetic run in fifty ended in another state."}, "notes": ["The moments are spins alone, and a site's is that within a sphere whose radius is about 0.4 of its atom's shortest bond.", "A label such as Fe1 counts that element's sites, in the structure's order.", "r²SCAN puts the magnetic metals Cr, Fe and Co too low in energy beside many of their compounds, so one that has been made can seem unstable, most of all where that element is among its competing phases.", "Plain r²SCAN's moments in the antiferromagnetic metals that we tested were about right where the measured ones are large, but 1 to 2 μB too high where those are about 2 μB or less. Plain r²SCAN also gives moments, small or large, to many metals that have no magnetic order."], "caution": "Some of these results are doubtful; see the notes after them.", "structure": {"cell": {"a": 3.192, "b": 5.926, "c": 5.351}, "sites": [["Fe", "2a", 0, 0.0419, 0.0002], ["Fe", "2b", 0.5, 0.4442, 0], ["As", "2a", 0, 0.3214, 0.6936], ["P", "2b", 0.5, 0.1747, 0.2921]], "relaxed_in": "r²SCAN", "starting_structure": "a calculated one from the Materials Project"}, "values": {"magnetic_order": "antiferromagnetic", "kind_of_order_is_decided_in_this_method": true, "net_moment_μB_per_formula_unit": 0.0, "site_moments_μB": {"Fe1": [1.6, -1.6], "Fe2": [1.63, -1.63]}, "list_of_orders": [{"order": "the ground state's order (spins opposed in all of the Fe1–Fe1 pairs at 2.72 Å, all of the Fe2–Fe2 pairs at 2.76 Å and all of the Fe1–Fe2 pairs at 2.87 Å)", "energy_meV_per_magnetic_atom": -155}, {"order": "spins opposed in all of the Fe1–Fe1 pairs at 2.72 Å, none of the Fe2–Fe2 pairs at 2.76 Å and none of the Fe1–Fe2 pairs at 2.87 Å", "energy_meV_per_magnetic_atom": -98}, {"order": "spins opposed in all of the Fe1–Fe1 pairs at 2.72 Å, all of the Fe2–Fe2 pairs at 2.76 Å and none of the Fe1–Fe2 pairs at 2.87 Å", "energy_meV_per_magnetic_atom": -77}, {"order": "parallel spins (1.0 μB on Fe)", "energy_meV_per_magnetic_atom": 0}]}, "ground_state": {"method": "r²SCAN", "program": "dft", "energy_above_hull_meV_per_atom": 50}, "notes_on_the_results": {"notes": ["By their coarse meshes of k-points, the list's energies can be several meV off.", "Spins are opposed in all of the Fe1–Fe1 pairs at 2.72 Å and in all of the Fe2–Fe2 pairs at 2.76 Å. The spins form alternating (011) layers, 1.6 to 2.4 Å apart.", "This is the lowest state found from 34 collinear starts. The list's distances and energies, per Fe, are from rougher runs with fewer k-points, on one structure close to the final one. With the two compared states relaxed and with the full k-points, this state lies 129 meV per Fe below parallel spins. The list leaves out further states, from −76 up."]}}